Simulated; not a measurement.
{"title": "First ligand exchange, on hydroxylated α-Al₂O₃(0001), with 15.3 bridging OH per nm²: SiMe(NMe₂)₃ binds at O–H and loses NMe₂ as HNMe₂", "sort": "first ligand exchange", "process": "Steps of this sort occur in a precursor's half-cycle of atomic layer deposition. These molecules and this surface are one of many combinations that were calculated for comparison, and need not be a working process.", "equation": "O–H* + SiMe(NMe₂)₃ → O–SiMe(NMe₂)₂* + HNMe₂", "notation": "A star marks what is bound to the surface. Me is methyl and NMe₂ is dimethylamido.", "surface": "hydroxylated α-Al₂O₃(0001), with 15.3 bridging OH per nm²", "molecules": ["SiMe(NMe₂)₃, tris(dimethylamino)(methyl)silane", "HNMe₂, dimethylamine"], "series": [{"series": "on several surfaces: SiMe(NMe₂)₃ binds at X–H and loses NMe₂ as HNMe₂", "what_changes": "the surface", "here": "hydroxylated α-Al₂O₃(0001), with 15.3 bridging OH per nm²"}, {"series": "on hydroxylated α-Al₂O₃(0001), with 15.3 bridging OH per nm²: MMe(NMe₂)₃ binds at O–H and loses NMe₂ as HNMe₂", "what_changes": "the central atom M", "here": "Si"}, {"series": "on hydroxylated α-Al₂O₃(0001), with 15.3 bridging OH per nm²: SiMeL₃ binds at O–H and loses L as HL", "what_changes": "the ligand L", "here": "NMe₂"}, {"series": "on hydroxylated α-Al₂O₃(0001), with 15.3 bridging OH per nm²: a precursor of Si binds at O–H and loses NMe₂ as HNMe₂", "what_changes": "the rest of the precursor", "here": "SiMe(NMe₂)₃"}], "method": {"slab": "The slab was cut from the bulk crystal, with 4 Al–O₃–Al layers, of which the lowest is held. Each outer Al was replaced by three H. Its back is bare and relaxed. The cell has r²SCAN+rVV10's own lattice constants. For this record DFT relaxed all but the 35 held atoms of the slab's 154 (Al₄₉H₂₁O₈₄), in a periodic cell of 12.58 by 12.58 Å at 120° (1.37 nm²) that is 27.5 Å high. Any DFT that went into making the slab beforehand, as for its lattice constants, was done in our DFT code, another plane-wave PAW code.", "dft": "Plane-wave PAW DFT in VASP 6.6.1, with a cutoff of 500 eV, the Γ point alone, Gaussian smearing of 0.01 eV and a dipole correction. Each gas is one molecule in a box, at the same cutoff. The PAW datasets are VASP's Al, C_GW_new, H_GW, N_GW_new, O_GW_new and Si, whose projectors are applied in real space on slabs. Structures were converged on r²SCAN+rVV10's own forces, to 0.03 eV/Å unless a doubt says otherwise, by our optimiser, in which a learned potential only chooses the next point. Each energy is then a single point from a fresh start, with its total moment held at a whole number. Where a closed shell on a slab had orbitals that polarise easily, or a narrow gap, a start with opposed moments was tried too, and a triplet if that won, if the gap was narrow or, in r²SCAN+rVV10, if one atom had filled and empty levels close together. A molecule with a small gap was tried at other total moments. Other methods began from r²SCAN+rVV10's moments, and on a slab kept an open shell's total. The lowest state is given, and that search can miss a lower one. The values in HSE06-D3(BJ), rev-vdW-DF2 and RPBE are such single points on r²SCAN+rVV10's structures, and not those methods' own minima or saddles. RPBE has no dispersion term, so can put a state that dispersion binds, as it does a large adsorbed molecule, far too high. Short launches in RPBE start each run, seed its spins, and print the charges of r²SCAN+rVV10's orbitals, which they then hold still. Their energies and forces, of which VASP can warn, aren't used.", "search": "Paths were searched with the potential PET-MAD (PET-MAD-S 1.6, learned from r²SCAN without spin), with D3(BJ) added. From 18 choices of reacting atoms it relaxed 288 poses with the bonds half made, tried to climb from 37 of them to saddles, and drove the bonds from 20 other starts, and found 20 paths, repeats included. The choices were of these sorts: at an OH bonded to two Al, with that group's own hydrogen; at an OH bonded to two Al, with the proton of a neighbour, an OH bonded to two Al. A second learned potential made 192 further searches for saddles and relaxed 200 poses of the adsorbed gas. The path that is given began as the second potential's proposal. 7 of the lowest paths were then tried in DFT. The record gives one that runs downhill from the gas if there is one, and otherwise the lowest, preferring those without side reactions. Each saddle has a negative curvature in DFT, and was followed down on both sides. A lower path, or another reaction altogether, may exist. Any barrier between the gas and the path's start wasn't searched for in DFT.", "zero_point_terms": "They are harmonic, from the vibrations of 20 atoms at and around the reacting bonds, with all the others held. Each is for r²SCAN+rVV10's own states, and needn't suit a method whose value is between others. None is given for a value whose free molecule isn't wholly among those atoms. DFT's are from central differences of 0.03 Å, which soften the turning of an X–H, so that a free H₂'s or HF's reads up to about 200i cm⁻¹. "}, "known_errors": ["This sort of step missed our check against measurements. Against 4 measured apparent activation energies, of silanes with silica's OH and of water with Al–CH₃, with zero-point terms added, r²SCAN+rVV10 was off by 0.27 eV on average (31% of their mean size), and too low in 2. On the same structures the error was 0.26 eV (30%) in HSE06-D3(BJ), 0.28 eV (33%) in rev-vdW-DF2, 0.48 eV (56%) in RPBE. Of 5 differences over 0.3 eV between those cases, r²SCAN+rVV10 had the right sign in 3, and was off by 0.45 eV (55%) on average. One reference was measured in supercritical CO₂, and one is our slope through two measured rates. No barrier of a metal precursor, or on a nitride, was checked. As a rough test of energies, one molecule's ligand exchanges in r²SCAN+rVV10 released this share of a whole cycle's measured heat, which includes the film's condensation: 72% for Al₂O₃. These checks, and any counts of repeated searches, are from calculations in our DFT code, another code. On our DFT code's structures for 81 cases, VASP's barriers and energies differed from that code's by a mean 0.016 eV in r²SCAN+rVV10 (1.4% of their mean size), by 0.009 eV or less in HSE06-D3(BJ) and RPBE (under 1%), and by 0.031 eV in rev-vdW-DF2 (3%). In the 38 quickest of 64 cases that were repeated whole, r²SCAN+rVV10's values differed by a median 0.013 eV (1%). But three of those searches ended with another path or site, and had values up to fourfold, or 1.5 eV, apart.", "In 97 random steps of this kind, searched with one potential, a second search with twice the tries found a path more than 0.1 eV lower, or one with no barrier, in 16, where barriers averaged 0.9 eV. Three slower ones hadn't ended, and neither search can find a mechanism that wasn't among its routes.", "In our DFT code, a finer k-mesh moved barriers and reaction energies by under 0.01 eV on average (under 1%), and by 0.17 eV at most.", "Energies are electronic ones, extrapolated to no smearing, with no zero-point, thermal or entropy terms and no spin–orbit coupling. They hold for this slab and coverage, and the slab's size wasn't varied for this case."], "reacting_bonds": {"site_and_mechanism": "at an OH bonded to two Al, with that group's own hydrogen", "bonds_to_form": ["H151–N170", "Si155–O128"], "bonds_to_break": ["O128–H151"], "bonds_free_to_break_or_stay": ["Si155–N170"]}, "outcome": "One saddle was found on the path.", "values": [{"quantity": "barrier", "definition": "The energy of the saddle less that of the adsorbed complex. The path itself starts 0.04 eV above the latter, and no barrier between those two was calculated.", "eV": {"r²SCAN+rVV10": 2.11, "HSE06-D3(BJ)": 2.18, "rev-vdW-DF2": 2.03, "RPBE": 3.19}, "agreement": "The slab's 3 methods with dispersion span 0.15 eV, or 7% of r²SCAN+rVV10's value.", "zero_point_term_to_add_eV": {"r²SCAN+rVV10": 0.05}}, {"quantity": "saddle's energy from the gas", "definition": "The energy of the saddle less that of the reactants apart. It's negative where the saddle lies below the gas's level.", "eV": {"r²SCAN+rVV10": 1.27, "HSE06-D3(BJ)": 1.28, "rev-vdW-DF2": 1.3, "RPBE": 3.6}, "agreement": "The slab's 3 methods with dispersion agree on the sign, and span 0.03 eV, or 2% of r²SCAN+rVV10's value. RPBE, without dispersion, has the same sign as r²SCAN+rVV10."}, {"quantity": "reverse barrier", "definition": "The energy of the saddle less that of the path's end.", "eV": {"r²SCAN+rVV10": 2.52, "HSE06-D3(BJ)": 2.65, "rev-vdW-DF2": 2.42, "RPBE": 2.76}, "agreement": "The slab's 3 methods with dispersion span 0.23 eV, or 9% of r²SCAN+rVV10's value.", "zero_point_term_to_add_eV": {"r²SCAN+rVV10": 0.08}}, {"quantity": "largest rise", "definition": "Each method's own largest rise from one state to a later one, between the reactants and the products, among the states that it calculated. In r²SCAN+rVV10 it's from the adsorbed complex to the saddle.", "eV": {"r²SCAN+rVV10": 2.11, "HSE06-D3(BJ)": 2.18, "rev-vdW-DF2": 2.03, "RPBE": 3.6}, "agreement": "The slab's 3 methods with dispersion span 0.15 eV, or 7% of r²SCAN+rVV10's value.", "zero_point_term_to_add_eV": {"r²SCAN+rVV10": 0.05}}, {"quantity": "adsorption energy", "definition": "The energy of the adsorbed complex less that of the reactants apart. It's negative where the gas binds, before it reacts. Only places near the reacting sites were searched.", "eV": {"r²SCAN+rVV10": -0.84, "HSE06-D3(BJ)": -0.9, "rev-vdW-DF2": -0.73, "RPBE": 0.41}, "agreement": "The slab's 3 methods with dispersion agree on the sign, and span 0.17 eV, or 20% of r²SCAN+rVV10's value. RPBE, without dispersion, has the opposite sign to r²SCAN+rVV10."}, {"quantity": "reaction energy", "definition": "The energy of the products apart less that of the reactants apart. It's negative where the step releases energy. The surface after was relaxed from this path's end, and may not be in its lowest form.", "eV": {"r²SCAN+rVV10": -0.71, "HSE06-D3(BJ)": -0.82, "rev-vdW-DF2": -0.62, "RPBE": 0.66}, "agreement": "The slab's 3 methods with dispersion agree on the sign, and span 0.20 eV, or 28% of r²SCAN+rVV10's value. RPBE, without dispersion, has the opposite sign to r²SCAN+rVV10."}, {"quantity": "reaction energy to the lowest product found", "definition": "The same equation's energy, to the lowest product of a separate search over sites and conformers, which a learned potential proposed and DFT relaxed. No path to that product was calculated. This case's series take this value. Its route or site, before it relaxed: at an OH bonded to two Al, with that group's own hydrogen. In it O114 is bonded to Si155, Al110 and Al100; Si155 is bonded to O114, N179, N161 and C156.", "eV": {"r²SCAN+rVV10": -0.89, "HSE06-D3(BJ)": -0.99, "rev-vdW-DF2": -0.8, "RPBE": 0.5}, "agreement": "The slab's 3 methods with dispersion agree on the sign, and span 0.19 eV, or 21% of r²SCAN+rVV10's value. RPBE, without dispersion, has the opposite sign to r²SCAN+rVV10."}, {"quantity": "reaction energy before anything leaves", "definition": "The energy of the path's end less that of the reactants apart.", "eV": {"r²SCAN+rVV10": -1.25, "HSE06-D3(BJ)": -1.37, "rev-vdW-DF2": -1.12, "RPBE": 0.84}, "agreement": "The slab's 3 methods with dispersion agree on the sign, and span 0.25 eV, or 20% of r²SCAN+rVV10's value. RPBE, without dispersion, has the opposite sign to r²SCAN+rVV10."}, {"quantity": "desorption energy of what leaves", "definition": "The energy of the products apart less that of the path's end. It includes the surface's relaxation afterwards, and no barrier to it was searched for.", "eV": {"r²SCAN+rVV10": 0.53, "HSE06-D3(BJ)": 0.55, "rev-vdW-DF2": 0.49, "RPBE": -0.18}, "agreement": "The slab's 3 methods with dispersion agree on the sign, and span 0.06 eV, or 11% of r²SCAN+rVV10's value. RPBE, without dispersion, has the opposite sign to r²SCAN+rVV10.", "zero_point_term_to_add_eV": {"r²SCAN+rVV10": -0.02}}], "notes": ["Where two minima follow each other on the path, the saddle between them wasn't located. They can differ in conformation or in bonding.", "No rate is given, since the barrier or the vibrations that were calculated don't support one.", "HSE06-D3(BJ)'s exact exchange is on VASP's coarser grid (PRECFOCK = Fast). "], "states": {"about": "All of these are r²SCAN+rVV10's, unless a key names another method. An atom's number is its place in the cell, and a bonded neighbour is any atom within about 1.3 times the sum of the covalent radii, which at a saddle can be a mere contact. Energies count from the surface before the step, with any arriving gas far away. An imaginary wavenumber is from DFT's curvature along a direction that the optimiser's model gave, so its size is roughly a lower limit. Stiff vibrations are the harmonic ones above 1300 cm⁻¹, of the atoms around the reacting bonds alone. A slab's gap and edges are those of the whole thin slab at its k-points, surface states and underside included, so they aren't the material's own. Where a molecule has no bound empty level, its LUMO is a state of its box. The dipole is the whole cell's, and is positive where its positive end is on top. Bader's charges are from VASP's smooth valence density, in basins that critic2 found, and in tests lay up to 0.23 e from those of our DFT code (about 6% of Si's, and 10% of H's). ", "in_order": [{"state": "the surface before the step", "is": "a minimum", "lengths_Å": {"O128–H151": 0.97}, "stiff_vibrations_per_cm": [3584], "bonded_neighbours_Å": {"O128": "H151 0.97, Al109 1.82, Al100 1.92", "H151": "O128 0.97"}, "bader_charges_e": {"O128": -1.52, "H151": 0.68}, "gap_eV": {"r²SCAN+rVV10": 4.96, "HSE06-D3(BJ)": 5.6}, "band_edges_from_the_vacuum_eV": {"r²SCAN+rVV10": {"highest_filled": -5.57, "lowest_empty": -0.6}, "HSE06-D3(BJ)": {"highest_filled": -6.36, "lowest_empty": -0.76}}, "dipole_e_Å": 0.85}, {"state": "the arriving gas", "is": "a molecule of SiC₇H₂₁N₃", "lengths_Å": {"Si155–N170": 1.72}, "bonded_neighbours_Å": {"Si155": "N170 1.72, N161 1.72, N179 1.72, C156 1.87", "N170": "C171 1.45, C169 1.45, Si155 1.72"}, "bader_charges_e": {"Si155": 3.02, "N170": -1.54}, "homo_lumo_gap_eV": {"r²SCAN+rVV10": 4.64, "HSE06-D3(BJ)": 5.03}}, {"state": "the adsorbed complex", "is": "a minimum off the path, the lowest that was found with the gas whole, which may lie at another site", "energy_eV": -0.84, "lengths_Å": {"Si155–N170": 1.74, "N170–H135": 2.27, "H165–O128": 2.36}, "bonded_neighbours_Å": {"O128": "H151 0.97, Al109 1.81, Al100 1.92", "H135": "O114 0.97", "Si155": "N161 1.72, N179 1.72, N170 1.74, C156 1.86", "H165": "C160 1.09", "N170": "C169 1.46, C171 1.46, Si155 1.74"}, "bader_charges_e": {"O128": -1.52, "H135": 0.64, "Si155": 3.02, "H165": 0.0, "N170": -1.53, "sum over the atoms from the gas": 0.01}, "gap_eV": {"r²SCAN+rVV10": 4.26, "HSE06-D3(BJ)": 4.8}, "dipole_e_Å": 0.86}, {"state": "the path's start", "is": "a minimum", "energy_eV": -0.8, "lengths_Å": {"H151–N170": 2.1, "Si155–O128": 4.15, "O128–H151": 0.97, "Si155–N170": 1.74}}, {"state": "intermediate 1", "is": "a minimum", "energy_eV": -0.77, "lengths_Å": {"H151–N170": 2.12, "Si155–O128": 4.01, "O128–H151": 0.97, "Si155–N170": 1.74}}, {"state": "the saddle", "is": "a saddle", "energy_eV": 1.27, "lengths_Å": {"H151–N170": 1.03, "Si155–O128": 1.93, "O128–H151": 2.07, "Si155–N170": 1.92}, "angles_deg": {"O128–H151–N170": 104, "Si155–N170–H151": 102, "H151–O128–Si155": 72, "N170–Si155–O128": 82}, "bonded_neighbours_Å": {"O128": "Al109 1.84, Al100 2.25, Si155 1.93", "H151": "N170 1.03", "Si155": "N179 1.79, N161 1.90, N170 1.92, C156 1.89, O128 1.93", "N170": "H151 1.03, C169 1.48, C171 1.48, Si155 1.92"}, "bader_charges_e": {"O128": -1.61, "H151": 0.56, "Si155": 3.0, "N170": -1.39}, "gap_eV": {"r²SCAN+rVV10": 3.02, "HSE06-D3(BJ)": 3.63}, "dipole_e_Å": 0.54}, {"state": "intermediate 2", "is": "a minimum", "energy_eV": -1.24, "lengths_Å": {"H151–N170": 1.02, "Si155–O128": 1.64, "O128–H151": 5.88, "Si155–N170": 5.99}, "bonded_neighbours_Å": {"O128": "Si155 1.64, Al109 1.86, Al100 2.11", "H151": "N170 1.02", "Si155": "O128 1.64, N161 1.75, N179 1.77, C156 1.87", "N170": "H151 1.02, C169 1.45, C171 1.45"}, "bader_charges_e": {"O128": -1.64, "H151": 0.47, "Si155": 3.04, "N170": -1.2}, "gap_eV": {"r²SCAN+rVV10": 4.25, "HSE06-D3(BJ)": 4.84}, "dipole_e_Å": 0.77}, {"state": "the path's end", "is": "a minimum", "energy_eV": -1.25, "lengths_Å": {"H151–N170": 1.02, "Si155–O128": 1.64, "O128–H151": 5.98, "Si155–N170": 6.01}, "bonded_neighbours_Å": {"O128": "Si155 1.64, Al109 1.86, Al100 2.11", "H151": "N170 1.02", "Si155": "O128 1.64, N161 1.75, N179 1.77, C156 1.87", "N170": "H151 1.02, C171 1.45, C169 1.45"}, "bader_charges_e": {"O128": -1.64, "H151": 0.46, "Si155": 3.04, "N170": -1.19}, "gap_eV": {"r²SCAN+rVV10": 4.23, "HSE06-D3(BJ)": 4.85}, "dipole_e_Å": 0.76}, {"state": "the surface after the step", "is": "a minimum", "lengths_Å": {"Si155–O128": 1.64}, "stiff_vibrations_per_cm": [1450, 1486, 3018, 3092, 3110], "bonded_neighbours_Å": {"O128": "Si155 1.64, Al109 1.86, Al100 2.11", "Si155": "O128 1.64, N161 1.76, N179 1.77, C156 1.87"}, "bader_charges_e": {"O128": -1.64, "Si155": 3.04}, "gap_eV": {"r²SCAN+rVV10": 4.27, "HSE06-D3(BJ)": 4.84}, "band_edges_from_the_vacuum_eV": {"r²SCAN+rVV10": {"highest_filled": -4.9, "lowest_empty": -0.63}, "HSE06-D3(BJ)": {"highest_filled": -5.56, "lowest_empty": -0.72}}, "dipole_e_Å": 0.85}, {"state": "the leaving gas", "is": "a molecule of C₂H₇N", "lengths_Å": {"H151–N170": 1.01}, "bonded_neighbours_Å": {"H151": "N170 1.01", "N170": "H151 1.01, C171 1.45, C169 1.45"}, "bader_charges_e": {"H151": 0.4, "N170": -1.14}, "homo_lumo_gap_eV": {"r²SCAN+rVV10": 5.13, "HSE06-D3(BJ)": 5.61}}]}, "structures": {"about": "Positions in Å of the reacting groups and the atoms that hold them, with the vacuum along +z. The slab is periodic in its plane, so two bonded atoms may be printed a cell apart. The minima and saddles are r²SCAN+rVV10's.", "the path's start": "Al100 1.80 5.17 11.41; Al109 3.61 3.11 11.72; O128 3.19 4.65 12.60; H151 2.94 4.51 13.53; Si155 1.60 4.39 16.42; C156 1.16 2.57 16.39; H157 0.21 2.41 16.92; H158 1.92 1.98 16.91; H159 1.04 2.18 15.37; C160 0.60 5.37 18.81; N161 1.76 5.05 18.01; C162 2.95 4.87 18.81; H163 0.40 4.60 19.57; H164 0.74 6.32 19.35; H165 -0.29 5.47 18.19; H166 2.82 4.08 19.57; H167 3.21 5.79 19.34; H168 3.80 4.59 18.18; C169 4.10 3.47 15.60; N170 3.13 4.57 15.62; C171 3.83 5.85 15.63; H172 4.74 3.54 14.71; H173 4.75 3.47 16.49; H174 3.59 2.50 15.55; H175 3.13 6.69 15.58; H176 4.45 5.98 16.53; H177 4.49 5.93 14.75; C178 -1.02 4.67 15.53; N179 0.32 5.25 15.62; C180 0.23 6.70 15.71; H181 -1.55 5.11 14.68; H182 -1.61 4.85 16.44; H183 -0.96 3.59 15.38; H184 1.21 7.16 15.83; H185 -0.22 7.10 14.79; H186 -0.40 7.02 16.56", "the saddle": "Al100 1.75 5.20 11.43; Al109 3.57 3.21 11.88; O128 3.12 4.54 13.08; H151 5.03 4.43 13.88; Si155 2.95 4.52 15.00; C156 1.86 2.97 15.09; H157 1.26 3.01 16.00; H158 2.47 2.06 15.19; H159 1.22 2.84 14.22; C160 3.32 5.53 17.80; N161 3.16 4.43 16.88; C162 3.16 3.22 17.67; H163 2.49 5.59 18.53; H164 4.24 5.44 18.41; H165 3.37 6.49 17.29; H166 2.26 3.13 18.31; H167 4.02 3.18 18.36; H168 3.20 2.31 17.06; C169 5.49 3.32 15.53; N170 4.87 4.50 14.89; C171 5.56 5.73 15.36; H172 6.50 3.19 15.13; H173 5.51 3.46 16.61; H174 4.91 2.42 15.29; H175 5.32 6.56 14.70; H176 5.27 5.93 16.39; H177 6.64 5.57 15.33; C178 0.73 5.93 15.77; N179 2.00 6.04 15.05; C180 2.50 7.40 15.21; H181 0.04 6.69 15.39; H182 0.85 6.07 16.85; H183 0.26 4.95 15.62; H184 3.49 7.52 14.76; H185 1.85 8.10 14.67; H186 2.53 7.72 16.26", "the path's end": "Al100 1.77 5.19 11.40; Al109 3.60 3.12 11.75; O128 3.19 4.58 12.83; H151 8.70 3.03 14.55; Si155 3.32 4.61 14.47; C156 2.80 3.01 15.29; H157 2.77 3.15 16.38; H158 3.51 2.20 15.09; H159 1.81 2.68 14.97; C160 5.48 6.23 15.41; N161 4.95 4.92 15.01; C162 5.65 3.86 15.74; H163 5.19 6.51 16.43; H164 6.57 6.20 15.37; H165 5.16 7.00 14.71; H166 5.35 3.79 16.79; H167 6.73 4.04 15.71; H168 5.48 2.89 15.26; C169 8.47 1.47 15.83; N170 8.95 2.80 15.51; C171 10.37 2.97 15.77; H172 9.01 0.65 15.33; H173 8.56 1.29 16.91; H174 7.41 1.40 15.57; H175 10.67 3.98 15.47; H176 10.57 2.86 16.84; H177 11.02 2.24 15.24; C178 0.99 5.40 15.83; N179 2.17 5.82 15.08; C180 2.50 7.20 15.42; H181 0.15 6.06 15.60; H182 1.16 5.43 16.92; H183 0.69 4.38 15.58; H184 3.24 7.61 14.75; H185 1.59 7.82 15.31; H186 2.84 7.30 16.46"}, "run_times": ["search for the step's paths with the learned potential PET-MAD and D3(BJ) (186 atoms): 13,139 s on 16 vCPUs (AMD EPYC).", "first guesses at the step's saddles with the learned potential PET-MAD and D3(BJ) (186 atoms): 908 s on 16 vCPUs (AMD EPYC).", "searches for saddles and their ends with a learned potential, and not DFT, 3 runs (186 atoms): 66 to 412 s each on one shared H100.", "turning groups about their bonds, with no energies: 3 s on 4 vCPUs (AMD EPYC).", "relaxations with a learned potential, and not DFT, 2 runs (176 to 186 atoms): 47 to 77 s each on one shared H100.", "checks of the proposed structures with the learned potential PET-MAD and D3(BJ), 2 runs (186 atoms): 49 to 254 s each on 8 vCPUs (AMD EPYC, Intel Xeon).", "r²SCAN+rVV10 relaxation in VASP, with the learned potential PET-MAD choosing the steps, 11 runs (154 to 186 atoms): 392 to 1,881 s each on 32 vCPUs (AMD EPYC, Intel Xeon).", "r²SCAN+rVV10 single point in VASP, after a rough start in RPBE, 16 runs (154 to 186 atoms): 277 to 707 s each on 32 vCPUs (AMD EPYC, Intel Xeon).", "r²SCAN+rVV10 relaxation of a molecule in VASP, with the learned potential PET-MAD choosing the steps, 5 runs (10 to 32 atoms): 151 to 3,924 s each on 8 vCPUs (AMD EPYC).", "r²SCAN+rVV10 single point of a molecule in VASP, after a rough start in RPBE, 3 runs (10 to 32 atoms): 143 to 390 s each on 8 vCPUs (AMD EPYC, Intel Xeon).", "r²SCAN+rVV10 search for saddles and their ends in VASP, with the learned potential PET-MAD choosing the steps (186 atoms): 47,518 s on 32 vCPUs (AMD EPYC).", "search for the lowest product with the learned potential PET-MAD and D3(BJ) (186 atoms): 902 s on 16 vCPUs (AMD EPYC).", "relaxations with the learned potential PET-MAD and D3(BJ) (176 atoms): 317 s on 16 vCPUs (Intel Xeon).", "rev-vdW-DF2 single point in VASP, after a rough start in RPBE, 7 runs (154 to 186 atoms): 174 to 619 s each on 16 vCPUs (AMD EPYC, Intel Xeon).", "RPBE single point in VASP, after a rough start in RPBE, 7 runs (154 to 186 atoms): 144 to 380 s each on 16 vCPUs (AMD EPYC).", "HSE06-D3(BJ) single point in VASP, after a rough start in RPBE, 7 runs (154 to 186 atoms): 426 to 2,083 s each on 32 vCPUs (AMD EPYC).", "rev-vdW-DF2 single point of a molecule in VASP, after a rough start in RPBE, 2 runs (10 to 32 atoms): 65 to 1,595 s each on 8 vCPUs (AMD EPYC, Intel Xeon).", "RPBE single point of a molecule in VASP, after a rough start in RPBE, 2 runs (10 to 32 atoms): 23 to 332 s each on 8 vCPUs (AMD EPYC, Intel Xeon).", "HSE06-D3(BJ) single point of a molecule in VASP, after a rough start in RPBE, 2 runs (10 to 32 atoms): 37 to 103 s each on 8 vCPUs (AMD EPYC, Intel Xeon).", "r²SCAN+rVV10 force constants by finite differences in VASP, 6 runs (154 to 186 atoms): 2,380 to 16,589 s each on 32 vCPUs (AMD EPYC, Intel Xeon).", "r²SCAN+rVV10 force constants by finite differences in VASP, 2 runs (10 to 32 atoms): 1,671 to 14,240 s each on 8 vCPUs (AMD EPYC, Intel Xeon)."]}